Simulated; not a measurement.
{"formula": "CsTaB2O6", "space_group": "Pmn2_1", "property": "point defect", "of": {"defect": "Si on B's site"}, "method": {"name": "DD-RSH-CAM supercell at one k-point, with the atoms held where r²SCAN left them after a search in PBEsol, and corrected for its size", "program": "VASP 6.6.1, with our DFT code for the band gap and the permittivities, and pydefect 0.10.1 for the correction", "known_error": "Seventeen donors' levels were 0.19 eV from measured ones on average, but the six deeper than 0.1 eV were 0.4 off and the worst 1.7."}, "notes": ["Charges from +1 to −1 were calculated, in a supercell of 80 atoms whose images lie 10.9 Å apart. There, at one mean-value k-point, away from Γ, VASP relaxed 13 defect structures with PBEsol, and then, with r²SCAN, the best at each charge that the defect held. A relaxation stops, often at its first step in the second functional, once it is predicted to gain under 4 meV more in the first or 8 meV in the second, and that gain is counted. One that runs out of steps may have up to 50 meV left. The size correction (after Kumagai and Oba) uses a static permittivity of 10 to 22 by axis.", "Only the nearest neighbours are listed, so longer bonds may be left out.", "The remaining notes are on the crystal's structure and ground state.", "In a wide-gap oxide of Ti, V, Nb, Ta, Mo or W, the gap in r²SCAN is typically 0 to 15% below the measured edge of absorption, by our tests."], "caution": "Some of these results are doubtful; see the notes after them.", "structure": {"cell": {"a": 7.606, "b": 3.91, "c": 9.834}, "sites": [["Cs", "2a", 0, -0.0164, 0], ["Ta", "2a", 0, 0.5592, 0.3852], ["B", "4b", 0.1626, 0.4938, 0.6741], ["O", "2a", 0, 0.0382, 0.3827], ["O", "2a", 0, 0.4806, 0.7402], ["O", "4b", 0.1756, 0.5334, 0.5378], ["O", "4b", 0.1914, 0.5368, 0.2517]], "relaxed_in": "r²SCAN", "starting_structure": "a measured one from the Crystallography Open Database"}, "values": {"host_band_gap_eV": 7.02, "stable_charges": [1, 0, -1], "transition_levels": [{"charges": "+1/0", "above_valence_band_eV": 4.53, "below_conduction_band_eV": 2.49}, {"charges": "0/-1", "above_valence_band_eV": 5.04, "below_conduction_band_eV": 1.98}]}, "ground_state": {"method": "r²SCAN", "program": "our DFT code", "energy_above_hull_meV_per_atom": 0, "magnetic_order": "none"}, "notes_on_the_results": {"notes": ["VASP then ran DD-RSH-CAM on three of the defect's structures and on the perfect cell, with the atoms held. Those are the states that were stable in r²SCAN or might become so, and the hybrid hasn't tested any other charge. The valence-band top is the perfect cell's highest level, moved by r²SCAN's step from its k-point to the true top, and the gap of 7.0 eV is DD-RSH-CAM's by our DFT code. These values leave out spin–orbit coupling, which narrows the ground state's gap by 0.05 eV. DD-RSH-CAM's share of exact exchange falls from 100% at short range to 31% at long range, which is the inverse of the crystal's electronic permittivity, and is half way between at 0.4 Å. Where a band edge is made of d levels whose shell isn't full, DD-RSH-CAM's gap can be far too wide: by 1 to 3 eV in the monoxides from MnO to NiO (Liu et al., 2020, J. Phys.: Condens. Matter 32, 015502). In our tests it is 0.7 eV too wide in TiO₂, whose shell is empty, and in LiCoO₂, whose cobalt has no moment, it is 6.5 eV where HSE06 gives 4.2.", "As the Fermi level rises through the gap, the defect's charge goes from +1 to 0, then −1. (+1/0) lies 4.53 eV above the valence-band top and 2.49 eV below the conduction-band bottom. (0/−1) lies 5.04 eV above the valence-band top and 1.98 eV below the conduction-band bottom.", "Counting from the valence-band top, the study from r²SCAN's energies, in HSE06's gap of 4.9 eV, has (+1/0) at 3.20 eV; (0/−1) at 3.35 eV. That puts (+1/0) 1.74 eV and (0/−1) 1.59 eV below HSE06's conduction-band bottom.", "At a charge of +1, it has 3 O at 1.54 to 1.59 Å, where B had 3 O at 1.35 to 1.40 Å. At a charge of 0, with one unpaired electron and 52% of the atoms' spin on one Si, it has 3 O at 1.60 to 1.65 Å, where B had 3 O at 1.35 to 1.40 Å, and lies 0.6 Å off the site. At a charge of −1, it has 3 O at 1.64 to 1.68 Å, where B had 3 O at 1.35 to 1.40 Å, and lies 1.0 Å off the site, and one B atom has moved 0.8 Å towards the defect's site.", "At a charge of +1, DD-RSH-CAM leaves a force of 0.7 eV/Å, net of any in the perfect cell, on an atom, so that state might gain up to some tenths of an eV by relaxing."]}, "run_times": {"this_property": ["Our DFT code, r²SCAN DFPT permittivity and Born charges with their ground state (20 atoms, 36 k-points, further k-points of its own for the field's response): 72 s on 4 vCPUs (Intel Xeon 6975P-C).", "Our DFT code, RPA@r²SCAN dielectric matrix at one q-point with its ground state (20 atoms, 2 k-points, 1,220 empty bands, 150 eV screening cutoff): 19 s on 16 vCPUs (AMD EPYC).", "Our DFT code, DD-RSH-CAM single point (20 atoms, 20 k-points): 48 s on 16 vCPUs (AMD EPYC).", "Our DFT code, DD-RSH-CAM's screened stand-in single point with band energies (20 atoms, 20 k-points, bands at 3 k-points): 1.9 min on 16 vCPUs (Intel Xeon).", "Our DFT code, r²SCAN single point (20 atoms, 36 k-points): 14 s on 4 vCPUs (AMD EPYC).", "Our DFT code, HSE06 single point with band energies (20 atoms, 20 k-points, bands at 3 k-points): 68 s on 16 vCPUs (AMD EPYC).", "Our DFT code, r²SCAN single point with band energies (20 atoms, 72 k-points, bands at 4 k-points): 21 s on 4 vCPUs (AMD EPYC).", "Our DFT code, r²SCAN DFPT Γ-point phonons, permittivity and Born charges with their ground state (20 atoms, 36 k-points, further k-points of its own for the field's response): 64 s on 16 vCPUs (AMD EPYC).", "pydefect, finite-size charge corrections, 13 runs: 2 to 4 s each on 4 vCPUs (AMD EPYC), summing to 38 s.", "Its runs, timed or not, include those on the perfect crystal, and the semilocal search for the defect's structures."]}}